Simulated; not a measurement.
{"formula": "Ag3P11", "space_group": "Cm", "property": "Raman spectrum", "method": {"name": "harmonic modes at Γ, from force constants, Born charges and Raman tensors by perturbation theory in r²SCAN, with Placzek's formula for a powder's areas at 532 nm and 300 K, off resonance", "program": "The DFT code, with our own scripts for the modes, their symmetries and their areas", "known_error": "In our tests on 40 insulators, half of 110 measured Raman lines were met within 1.4%, and nine in ten within 7%; the line of largest area was the one that is measured strongest in 8 of 10 crystals (whose spectra we took from memory), and no efficiency was set against a measured one."}, "notes": ["Strongest means of largest area. Widths aren't calculated, and a narrow line may stand taller.", "Only a few kinds of bond are examined in naming a mode's motion, so it may also stretch others.", "Polar modes are given at their transverse frequencies, with only the Raman area that is scattered within about 15 cm⁻¹ of those. Their longitudinal and oblique waves scatter at other frequencies, and are left out of the lines, the total and the shares.", "Stability away from Γ wasn't calculated."], "caution": "Some of these results are doubtful; see the notes after them.", "values": {"lines_allowed_by_symmetry": 39, "strongest_line_cm-1": 390, "strongest_line_percent_of_area": 15, "strongest_line_efficiency_1e-9_per_cm_per_sr": 3800, "total_efficiency_1e-9_per_cm_per_sr": 25000, "lines": [{"frequency_cm-1": 52, "symmetry": "A′", "area_percent_of_strongest": 54, "kinetic_energy_and_motion": "Ag 90%"}, {"frequency_cm-1": 55, "symmetry": "A′", "area_percent_of_strongest": 8, "kinetic_energy_and_motion": "Ag 88%"}, {"frequency_cm-1": 70, "symmetry": "A″", "area_percent_of_strongest": 2, "kinetic_energy_and_motion": "Ag 84%, P 16%"}, {"frequency_cm-1": 80, "symmetry": "A′", "area_percent_of_strongest": "<1", "kinetic_energy_and_motion": "Ag 86%"}, {"frequency_cm-1": 80, "symmetry": "A″", "area_percent_of_strongest": "<1", "kinetic_energy_and_motion": "Ag 92%"}, {"frequency_cm-1": 87, "symmetry": "A′", "area_percent_of_strongest": 15, "kinetic_energy_and_motion": "Ag 95%"}, {"frequency_cm-1": 97, "symmetry": "A″", "area_percent_of_strongest": 6, "kinetic_energy_and_motion": "P 88%"}, {"frequency_cm-1": 99, "symmetry": "A′", "area_percent_of_strongest": 12, "kinetic_energy_and_motion": "Ag 51%, P 49%"}, {"frequency_cm-1": 115, "symmetry": "A″", "area_percent_of_strongest": 14, "kinetic_energy_and_motion": "P 60%, Ag 40%"}, {"frequency_cm-1": 127, "symmetry": "A′", "area_percent_of_strongest": 4, "kinetic_energy_and_motion": "Ag 58%, P 42%"}, {"frequency_cm-1": 130, "symmetry": "A″", "area_percent_of_strongest": 26, "kinetic_energy_and_motion": "P 98%"}, {"frequency_cm-1": 158, "symmetry": "A″", "area_percent_of_strongest": 19, "kinetic_energy_and_motion": "P 92%"}, {"frequency_cm-1": 167, "symmetry": "A′", "area_percent_of_strongest": 7, "kinetic_energy_and_motion": "P 94%"}, {"frequency_cm-1": 201, "symmetry": "A′", "area_percent_of_strongest": 11, "kinetic_energy_and_motion": "P 94%"}, {"frequency_cm-1": 201, "symmetry": "A″", "area_percent_of_strongest": 4, "kinetic_energy_and_motion": "P 95%"}, {"frequency_cm-1": 242, "symmetry": "A″", "area_percent_of_strongest": 38, "kinetic_energy_and_motion": "P 96%"}, {"frequency_cm-1": 245, "symmetry": "A′", "area_percent_of_strongest": 22, "kinetic_energy_and_motion": "P 92%"}, {"frequency_cm-1": 256, "symmetry": "A″", "area_percent_of_strongest": 26, "kinetic_energy_and_motion": "P 98%"}, {"frequency_cm-1": 260, "symmetry": "A′", "area_percent_of_strongest": 10, "kinetic_energy_and_motion": "P 94%"}, {"frequency_cm-1": 265, "symmetry": "A″", "area_percent_of_strongest": 5, "kinetic_energy_and_motion": "P 99%"}, {"frequency_cm-1": 281, "symmetry": "A′", "area_percent_of_strongest": 47, "kinetic_energy_and_motion": "P 98%"}, {"frequency_cm-1": 285, "symmetry": "A′", "area_percent_of_strongest": 4, "kinetic_energy_and_motion": "P 98%"}, {"frequency_cm-1": 298, "symmetry": "A′", "area_percent_of_strongest": 16, "kinetic_energy_and_motion": "P 97%"}, {"frequency_cm-1": 353, "symmetry": "A′", "area_percent_of_strongest": 23, "kinetic_energy_and_motion": "P 100%; stretches P–P"}, {"frequency_cm-1": 364, "symmetry": "A′", "area_percent_of_strongest": 3, "kinetic_energy_and_motion": "P 100%"}, {"frequency_cm-1": 388, "symmetry": "A″", "area_percent_of_strongest": 3, "kinetic_energy_and_motion": "P 100%; stretches P–P"}, {"frequency_cm-1": 390, "symmetry": "A′", "area_percent_of_strongest": 100, "kinetic_energy_and_motion": "P 100%; stretches P–P"}, {"frequency_cm-1": 394, "symmetry": "A″", "area_percent_of_strongest": 10, "kinetic_energy_and_motion": "P 100%; stretches P–P"}, {"frequency_cm-1": 402, "symmetry": "A′", "area_percent_of_strongest": 52, "kinetic_energy_and_motion": "P 100%; stretches P–P"}, {"frequency_cm-1": 411, "symmetry": "A′", "area_percent_of_strongest": 13, "kinetic_energy_and_motion": "P 100%; stretches P–P"}, {"frequency_cm-1": 428, "symmetry": "A″", "area_percent_of_strongest": 4, "kinetic_energy_and_motion": "P 100%; stretches P–P"}, {"frequency_cm-1": 428, "symmetry": "A′", "area_percent_of_strongest": 18, "kinetic_energy_and_motion": "P 100%; stretches P–P"}, {"frequency_cm-1": 432, "symmetry": "A″", "area_percent_of_strongest": 4, "kinetic_energy_and_motion": "P 100%; stretches P–P"}, {"frequency_cm-1": 439, "symmetry": "A′", "area_percent_of_strongest": 31, "kinetic_energy_and_motion": "P 100%; stretches P–P"}, {"frequency_cm-1": 442, "symmetry": "A″", "area_percent_of_strongest": 2, "kinetic_energy_and_motion": "P 100%; stretches P–P"}, {"frequency_cm-1": 442, "symmetry": "A′", "area_percent_of_strongest": 5, "kinetic_energy_and_motion": "P 100%; stretches P–P"}, {"frequency_cm-1": 460, "symmetry": "A″", "area_percent_of_strongest": "<1", "kinetic_energy_and_motion": "P 100%; stretches P–P"}, {"frequency_cm-1": 465, "symmetry": "A″", "area_percent_of_strongest": 12, "kinetic_energy_and_motion": "P 100%; stretches P–P"}, {"frequency_cm-1": 482, "symmetry": "A′", "area_percent_of_strongest": 20, "kinetic_energy_and_motion": "P 100%; stretches P–P"}], "optical_modes_by_where_symmetry_allows_them": {"Raman and infrared": "22A′ + 17A″"}, "mean_electronic_permittivity": 10.53}, "structure": {"cell": {"a": 13.049, "b": 7.587, "c": 6.637, "beta": 118.92}, "sites": [["Ag", "2a", 0, 0, 0], ["Ag", "2a", 0.2921, 0, 0.0269], ["Ag", "2a", 0.589, 0, 0.7982], ["P", "2a", 0.0832, 0, 0.7245], ["P", "2a", 0.4917, 0, 0.0485], ["P", "2a", 0.8104, 0, 0.0399], ["P", "4b", 0.0209, 0.2443, 0.5272], ["P", "4b", 0.0802, 0.2713, 0.2622], ["P", "4b", 0.2627, 0.3507, 0.498], ["P", "4b", 0.3333, 0.2775, 0.2676]], "relaxed_in": "r²SCAN", "starting_structure": "a measured one from the Crystallography Open Database"}, "ground_state": {"method": "r²SCAN", "program": "dft", "energy_above_hull_meV_per_atom": 0, "magnetic_order": "none"}, "notes_on_the_results": {"notes": ["In the vibration at 390 cm⁻¹, with the largest move of an atom taken as 0.1 Å, the first-order changes of length include −0.04 to +0.12 Å for P–P (2.18 to 2.27 Å long, and changing most at 2.22) and −0.09 to +0.01 Å for Ag–P (2.48 to 2.61 Å long, and changing most at 2.48).", "With a least direct gap of only 1.39 eV in r²SCAN, the Raman strengths are rough, and in our test a gap of 1.2 eV gave ZnO the wrong strongest line. They grow fast as a gap narrows, so any error in the gap shows in them, and a laser of 2.33 eV that is near the real gap, or above it, gives other strengths, by resonance.", "The remaining notes are on the crystal's structure and ground state.", "At its size, the gap in r²SCAN is typically 20 to 40% too narrow, by our tests, and can be under half the real one."]}, "run_times": {"this_property": ["r²SCAN DFPT Γ-point phonons, permittivity and Born charges with their ground state (14 atoms, 75 k-points, further k-points of its own for the field's response): 99 s on 16 vCPUs (AMD EPYC).", "r²SCAN DFPT Raman tensors and χ⁽²⁾ with their ground state (14 atoms, 36 k-points, 252-point k-mesh for the density and further k-points of its own for the field's response): 6.5 min on 16 vCPUs (AMD EPYC).", "Together these used 2.2 vCPU-hours."]}}